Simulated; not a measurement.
{"formula": "Rb2TbYO4", "space_group": "P-3m1", "property": "point defect", "of": {"defect": "Zr on Tb's site"}, "method": {"name": "HSE06 supercell at one k-point, with the atoms held where r²SCAN left them after a search in PBEsol, and corrected for its size", "program": "VASP 6.6.1, with our DFT code for the band gap and the permittivities, and pydefect 0.10.1 for the correction"}, "notes": ["Charges from +1 to −1 were calculated, in a supercell of 72 atoms whose images lie 10.5 Å apart. There, at one mean-value k-point, away from Γ, VASP relaxed nine defect structures with PBEsol, and then, with r²SCAN, the best at each charge that the defect held. A relaxation stops, often at its first step in the second functional, once it is predicted to gain under 4 meV more in the first or 8 meV in the second, and that gain is counted. One that runs out of steps may have up to 50 meV left. The size correction (after Kumagai and Oba) uses a static permittivity of 9.9 to 15.9 by axis.", "Only the nearest neighbours are listed, so longer bonds may be left out.", "The remaining notes are on the crystal's structure and ground state.", "Tb is calculated as trivalent, with its 4f electrons held in the core, so their moment and levels are left out. Its PAW file is pslibrary's, regenerated with an added f projector that was set by agreement with VASP.", "Tb's filled 4f level can really lie above the anions' bands, and narrow the gap greatly.", "The gap in r²SCAN is usually too narrow, unless a real 4f level lies inside it."], "caution": "Some of these results are doubtful; see the notes after them.", "values": {"host_band_gap_eV": 5.31, "stable_charges": [1, 0], "further_charges_may_be_stable": true, "transition_levels": [{"charges": "+1/0", "above_valence_band_eV": null, "below_conduction_band_eV": null}]}, "structure": {"cell": {"a": 3.489, "c": 13.017}, "sites": [["Rb", "2d", "1/3", "2/3", 0.2505], ["Tb", "1a", 0, 0, 0], ["Y", "1b", 0, 0, 0.5], ["O", "2d", "1/3", "2/3", 0.5877], ["O", "2d", "1/3", "2/3", 0.9112]], "relaxed_in": "r²SCAN", "starting_structure": "a calculated one from the Open Quantum Materials Database"}, "ground_state": {"method": "r²SCAN", "program": "our DFT code", "energy_above_hull_meV_per_atom": 0, "magnetic_order_without_4f_moments": "none"}, "notes_on_the_results": {"notes": ["VASP then ran HSE06 on three of the defect's structures and on the perfect cell, with the atoms held. Those are the states that were stable in r²SCAN or might become so, with any other spin that lay lowest in PBEsol but that neither of the two could hold, and the hybrid hasn't tested any other charge. The valence-band top is the perfect cell's highest level, moved by r²SCAN's step from its k-point to the true top, and the gap of 5.3 eV is HSE06's by our DFT code. The 4f electrons of Tb are held in the core, so any band edge, level or trapping that they would bring is left out.", "As the Fermi level rises through the gap, the defect's charge goes from +1 to 0. (+1/0) isn't settled: at a charge of 0, the study in r²SCAN, with self-interaction taken out, traps its electron, and the hybrid binds it less than that study does, and by under 0.6 eV if at all, on a structure from that study. It isn't known whether the defect can turn negative.", "Counting from the valence-band top, the study from r²SCAN's energies, in the same gap, has (+1/0) at 4.49 eV. That study's energy at a charge of 0 isn't plain r²SCAN's, whose self-interaction tends to spread a carrier. The trapped electron's energy is taken from its orbital, as calculated in the same structure without that carrier.", "At a charge of +1, it has 6 O at 2.16 Å, where Tb had 6 O at 2.32 Å.", "With self-interaction taken out, the study in r²SCAN traps an electron 0.82 eV from the conduction-band bottom, at a charge of 0. Methods can differ by half an eV or more on such a carrier, even on one structure.", "Where Zr has a partly filled d or f shell, its levels are less sure, since its structures and spins come from semilocal functionals, and a hybrid too can misplace such a shell. At a charge of −1 the extra electrons spread widely from each of the search's usual starting structures that settled in PBEsol, whose conduction band lies too low. So three distorted starting structures were relaxed again at a k-point where that band lies 0.27 eV higher. None gave a settled structure with those electrons localised in the gap. A DX centre isn't ruled out.", "These further numbers aren't settled. A state at a charge of 0 isn't counted, since a carrier is bound less than in r²SCAN with its self-interaction taken out. If it is counted, then by HSE06's own states, at +1 and 0, (+1/0) lies 0.25 eV below the conduction-band bottom.", "No starting structure put a second electron into the first one's distortion, so a state with two may lie lower than any here, which would deepen its level or add one.", "HSE06 often makes so wide a gap too narrow, by a few tenths of an eV or, in the widest, by over 2 eV, so levels may lie further from one edge or both than is given, and one just inside the true gap may be missed."], "on_the_method": {"known_error": "Twenty donors' levels were 0.13 eV from measured ones on average, but the eight deeper than 0.1 eV were 0.3 off and the worst 1.2."}}, "run_times": {"this_property": ["Our DFT code, r²SCAN single point (8 atoms, 98 k-points): 7 s on 4 vCPUs (Intel Xeon).", "Our DFT code, HSE06 single point with band energies (8 atoms, 54 k-points, bands at 2 k-points): 17 s on 16 vCPUs (AMD EPYC).", "Our DFT code, r²SCAN single point with band energies (8 atoms, 225 k-points, bands at 4 k-points): 11 s on 4 vCPUs (Intel Xeon).", "Our DFT code, r²SCAN DFPT Γ-point phonons, permittivity and Born charges with their ground state (8 atoms, 98 k-points, 128-point k-mesh for the field's response in a reduced basis, 576-point k-mesh for the sum of the electric susceptibility): 57 s on 16 vCPUs (AMD EPYC).", "pydefect, finite-size charge corrections, 14 runs: 2 to 4 s each on 4 vCPUs (AMD EPYC), summing to 32 s.", "Its runs, timed or not, include those on the perfect crystal, and the semilocal search for the defect's structures."]}}